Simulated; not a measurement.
{"formula": "Cd2SnSiAs4", "space_group": "I-4", "property": "point defect", "of": {"defect": "Si on Sn's site"}, "method": {"name": "r²SCAN+rVV10 supercell at one k-point, searched from several starting structures in PBEsol, corrected for its size, and set against HSE06's band edges", "program": "VASP 6.6.1, with our DFT code for the band edges and the permittivity, and pydefect 0.10.1 for the correction", "known_error": "This sort of defect wasn't checked systematically, but donors' levels deeper than 0.1 eV were 0.4 eV from measured ones on average, and anion vacancies' 0.6 eV; formation energies were 0.5 eV off for Schottky and Frenkel pairs, nearly all in halides, and a like calculation of neutral oxygen vacancies was 0.8 eV off."}, "notes": ["Charges from +2 to −2 were calculated, in a supercell of 48 atoms whose images lie 11.1 Å apart. There, at one mean-value k-point, away from Γ, VASP relaxed 15 defect structures with PBEsol, and then, with r²SCAN+rVV10, the best at each charge that the defect held. A relaxation stops, often at its first step in the second functional, once it is predicted to gain under 4 meV more in the first or 8 meV in the second, and that gain is counted. One that runs out of steps may have up to 50 meV left. The size correction (after Kumagai and Oba) uses a static permittivity of 15.1 to 15.3 by axis.", "An electron that might trap itself beside it wasn't sought. Only the nearest neighbours are listed, so longer bonds may be left out."], "caution": "Some of these results are doubtful; see the notes after them.", "structure": {"cell": {"a": 6, "c": 11.447}, "sites": [["Cd", "2a", 0, 0, 0], ["Cd", "2c", 0, 0.5, 0.25], ["Sn", "2b", 0, 0, 0.5], ["Si", "2d", 0, 0.5, 0.75], ["As", "8g", 0.2279, 0.2697, 0.6333]], "relaxed_in": "r²SCAN+rVV10", "starting_structure": "a calculated one, made by putting other elements into a structure from the Materials Project or the Crystallography Open Database and relaxing it with the learned potential PET-OMat"}, "values": {"host_band_gap_eV": 0.91, "stable_charges": [0], "transition_levels": [], "formation_energy_with_fermi_level_at_valence_band_top_eV": {"0": 0.13}, "formation_energy_with_fermi_level_in_mid_gap_eV": 0.13, "growth_for_these_energies": {"favours_the_defect": "most", "chemical_potentials_from_elements_at_0_K_eV": {"Si": -0.03, "Sn": 0.0}, "in_equilibrium_with": ["solid CdSiAs₂ from the Materials Project"]}}, "ground_state": {"method": "r²SCAN+rVV10", "program": "our DFT code", "energy_above_hull_meV_per_atom": 2, "magnetic_order": "none"}, "notes_on_the_results": {"notes": ["Aligned by the mean electrostatic potential, HSE06's valence-band top lies 0.16 eV below r²SCAN+rVV10's, and its conduction-band bottom 0.18 eV above r²SCAN+rVV10's, whose gap is 0.57 eV with the supercell's settings. These values leave out spin–orbit coupling, which narrows the ground state's gap by 0.07 eV. Unless it is said below, a deep level stays put while those edges move, so its depth changes by that edge's shift.", "The defect is neutral at every Fermi level, with no level in the gap.", "At a charge of 0, it has 4 As at 2.39 Å, where Sn had 4 As at 2.61 Å.", "These energies put the crystal 2 meV per atom above its competing phases of other formulas, which is within the functional's error, so it is taken as level with them, which narrows the chemical potentials' range or fixes them.", "With the Fermi level at the valence-band top, the formation energy is 1.35 eV at a charge of +2 and 4.03 eV at −2. By these runs those charges are never stable, and in a larger cell the defect may not keep them.", "The remaining notes are on the crystal's structure and ground state.", "At its size, the gap in r²SCAN+rVV10 is typically 20 to 40% too narrow, by our tests, and can be under half the real one."]}, "run_times": {"this_property": ["Our DFT code, r²SCAN single point, 2 runs (8 atoms): 10 s (4×4×4 k-mesh) and 17 s (200 k-points) on 4 vCPUs (AMD EPYC).", "Our DFT code, r²SCAN single point with band energies, 3 runs (8 atoms, 5×5×5 k-mesh): from 9 s (bands at 4 k-points) to 34 s (bands at 97 k-points) on 4 vCPUs (AMD EPYC), summing to 54 s.", "Our DFT code, HSE06 single point with band energies (8 atoms, 75 k-points, bands at 3 k-points): 76 s on 16 vCPUs (AMD EPYC).", "Our DFT code, r²SCAN DFPT Γ-point phonons, permittivity and Born charges with their ground state (8 atoms, 200 k-points, further k-points of its own for the field's response): 2.5 min on 16 vCPUs (AMD EPYC).", "pydefect, finite-size charge corrections, 15 runs: 2 to 4 s each on 4 vCPUs (AMD EPYC), summing to 35 s.", "Its runs, timed or not, include those on the perfect crystal, and any on an element, but not those behind its hull of competing phases."]}}